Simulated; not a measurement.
{"material": "amorphous SiO₂/largely crystalline HfO₂ with an oxide layer of 75% Sn and 25% Ge", "family": "dipole layers between amorphous silica and largely crystalline hafnia", "design": {"dopant": "Sn", "codopant": "Ge", "share": 25}, "added_cations_1e14_per_cm2": {"Ge": 1.81, "Sn": 5.44}, "method": "Learned potentials made this structure. NEP89 quenched the two films, and PET-MAD relaxed them, and then, with every mass set to 25 u, melted the middle of the stack at 5000 K, held it at 3200 K for 4.5 ps, cooled it to 1400 K in 9 ps and then to 100 K, and relaxed it. r²SCAN at 500 eV (PAW, Γ point, dipole correction) then relaxed it for up to 12 steps, towards 0.12 eV/Å. Atoms tagged 0 stayed where the potentials put them, and those tagged 2 moved as one body. The undoped stacks' and crystalline oxides' values were calculated beforehand in the DFT code, with the same PAW files. A threshold shift is the vacuum step of a blank, which is the same stack with a layer of HfO₂, less this stack's.", "check_against_measurements": "This method missed its check: for six elements, differences between mean shifts were 0.32 V off, where 0.25 was allowed and predicting no change gives 0.44. That supports a large change's direction, and not its size. The other quantities are unchecked. No measured shift was compared for Ge. No measured shift was compared for Sn.", "limits": "There is no silicon channel, gate metal or fixed charge, and the layer was put at the interface by hand. The potentials have no explicit long-range electrostatics. PET-MAD's energies favour large dipoles more than r²SCAN's do, so it probably exaggerates differences between layers. The slab's free faces can set its gap. The melt's height is fixed by an assumed volume for each oxide, which the added thickness mostly repeats.", "note": "This is one small glass. Its step scatters from glass to glass by 0.6 to 1.2 V, depending on the layer, so only the mean of many is a prediction. A state's shares are as the DFT code divides it among the atoms, and another division would give other shares.", "zero_of_the_shifts": "The blank only adds HfO₂ to HfO₂, which should shift nothing, yet its vacuum step lies 0.26 ± 0.05 V from that of the stack with no layer, for an unknown cause. So the zero of these shifts is unsure by about that much, and those from the blank were mostly more negative than the measured ones.", "threshold_shift_of_all_cells_V": {"mean": 0.03, "standard_error": 0.074, "cells": 123, "mean_from_the_stack_with_no_layer": 0.295}, "r2SCAN": {"vacuum_step_hafnia_less_silica_eV": -2.615, "slab_gap_eV": 2.37, "highest_filled_state_shares": {"O": 0.96, "Si": 0.04, "Hf": 0.0, "Ge": 0.0, "Sn": 0.01}, "lowest_empty_state_shares": {"O": 0.57, "Si": 0.03, "Hf": 0.04, "Ge": 0.03, "Sn": 0.32}, "threshold_shift_V": 0.719, "largest_force_left_eV_per_angstrom": 0.196, "dopants": {"Ge": {"effective_coordination_number": 3.97, "oxygen_bond_angstrom": 1.753, "share_of_its_oxygens_on_Si": 0.14, "share_of_its_oxygens_on_Hf": 0.43}, "Sn": {"effective_coordination_number": 5.11, "oxygen_bond_angstrom": 2.049, "share_of_its_oxygens_on_Si": 0.56, "share_of_its_oxygens_on_Hf": 0.41}}, "Si_O_Si_bridges": 40, "oxygens_on_one_Si": 17, "O_O_bonds": 0}, "structure_from_the_learned_potentials": {"cell_angstrom": [10.5, 10.5, 29.0], "elements": "O O O O Si Si O Si Si Si Si O O Si O O O O Si O O O Si O O O Si Si O Si Si Si Si O O O O Si O O O Si O Si O O O O Si O O O O O O Si Si O Si O O O O O Si O O O O Si O O Hf O O O O O O O O O O O O O O Hf O Hf O Hf O O Hf O O O O O Hf Hf O Hf O O O O O Hf O Hf Hf Hf O Hf O Hf O Hf O O O O O O Hf Hf Hf O Hf O O O Hf Hf Hf O O O O Hf Hf O O O O Ge Ge Sn Sn O O O O Sn O O O O Sn O O O O Sn O Sn", "tags": "111001101011111101001001001001000101011101111011100000110100111010100101112111121122211222112212121121212222222112221212121211122212112121121112111111111111111111111111", "positions_angstrom": [[1.046, 3.262, 10.526], [2.483, 4.485, 15.292], [6.773, 4.059, 15.828], [1.158, 9.436, 7.212], [10.282, 9.322, 8.019], [6.804, 6.464, 12.396], [2.427, 0.116, 14.406], [3.871, 9.848, 6.527], [1.342, 3.168, 15.091], [7.702, 5.45, 6.478], [3.663, 0.301, 9.409], [4.124, 7.025, 10.76], [1.072, 5.894, 10.785], [7.921, 9.176, 12.604], [3.983, 8.953, 12.644], [1.484, 2.615, 13.612], [6.388, 6.367, 6.279], [10.24, 0.513, 15.578], [8.786, 3.986, 8.871], [4.925, 8.612, 6.357], [10.225, 4.69, 8.905], [4.45, 1.598, 8.848], [5.206, 7.167, 7.04], [7.844, 7.571, 12.935], [5.641, 7.363, 8.605], [8.546, 9.056, 5.439], [4.039, 7.378, 12.341], [4.771, 2.083, 7.335], [7.656, 3.997, 5.744], [1.098, 4.641, 9.736], [1.164, 9.407, 5.601], [3.706, 4.853, 7.935], [9.131, 0.048, 5.842], [4.818, 4.982, 9.157], [3.899, 6.18, 6.999], [8.294, 3.691, 10.416], [9.299, 10.493, 7.471], [7.69, 3.577, 11.932], [4.832, 3.621, 13.75], [5.333, 6.691, 13.059], [9.624, 7.906, 7.558], [0.016, 9.585, 11.174], [2.325, 0.646, 10.189], [4.838, 2.584, 12.518], [4.719, 10.166, 10.462], [0.422, 7.996, 5.193], [8.62, 2.976, 13.138], [6.609, 6.305, 10.792], [5.3, 6.387, 9.826], [3.931, 3.467, 7.103], [6.352, 2.299, 7.203], [4.395, 0.877, 6.292], [0.125, 0.099, 5.135], [2.744, 9.601, 5.342], [5.097, 6.131, 16.163], [4.364, 7.678, 16.519], [9.46, 7.758, 5.922], [0.751, 8.276, 11.85], [7.792, 2.586, 6.549], [8.871, 6.288, 5.702], [7.492, 5.039, 12.798], [6.256, 2.872, 11.745], [8.362, 10.103, 13.819], [8.246, 1.367, 5.56], [4.964, 10.104, 12.04], [8.867, 2.793, 7.76], [3.327, 7.555, 17.974], [2.251, 5.004, 8.634], [7.91, 5.144, 8.084], [1.099, 6.734, 12.124], [3.472, 9.816, 8.115], [0.129, 9.466, 9.568], [1.845, 2.231, 18.445], [8.385, 6.014, 15.834], [1.511, 9.388, 23.862], [5.816, 9.284, 19.894], [0.362, 6.038, 13.42], [8.201, 0.752, 18.213], [8.201, 7.252, 18.129], [6.754, 5.89, 23.865], [3.246, 9.354, 20.117], [5.192, 4.051, 17.618], [1.826, 7.637, 22.045], [9.569, 9.393, 23.812], [9.565, 5.897, 23.82], [8.921, 9.38, 11.386], [0.902, 0.442, 19.261], [5.606, 0.64, 23.433], [4.356, 4.147, 21.852], [8.198, 5.893, 22.343], [5.82, 0.364, 17.926], [4.667, 7.568, 19.682], [4.356, 0.64, 21.847], [7.082, 4.142, 22.049], [6.728, 5.715, 17.466], [7.081, 0.641, 22.049], [3.224, 5.931, 20.159], [4.312, 5.9, 23.81], [8.36, 5.941, 20.316], [1.951, 9.66, 16.664], [5.61, 4.141, 23.437], [4.644, 0.577, 19.662], [7.08, 7.642, 22.051], [4.418, 4.09, 19.592], [1.829, 0.64, 22.045], [9.608, 0.641, 21.859], [9.568, 2.391, 23.814], [6.755, 9.392, 23.865], [1.826, 4.144, 22.039], [2.944, 9.389, 22.329], [4.313, 9.392, 23.802], [9.473, 0.852, 19.694], [1.776, 9.297, 18.604], [0.363, 0.639, 23.44], [9.607, 4.144, 21.86], [5.606, 7.641, 23.437], [0.274, 8.301, 14.933], [0.364, 4.14, 23.44], [4.742, 9.221, 16.05], [0.361, 7.638, 23.443], [10.25, 8.737, 18.015], [1.51, 5.886, 23.863], [8.576, 9.36, 20.062], [1.511, 2.393, 23.856], [5.674, 5.788, 19.4], [3.121, 2.329, 20.141], [6.576, 2.277, 17.439], [2.946, 5.891, 22.332], [8.196, 9.392, 22.341], [4.313, 2.392, 23.801], [9.116, 4.144, 19.676], [6.755, 2.391, 23.861], [8.334, 2.374, 20.328], [7.682, 1.653, 15.788], [8.198, 2.391, 22.339], [9.616, 7.477, 19.704], [2.945, 2.393, 22.327], [5.614, 2.391, 19.468], [3.556, 2.799, 11.602], [9.608, 7.638, 21.859], [0.01, 5.523, 19.136], [1.817, 6.007, 18.542], [7.194, 9.391, 18.31], [4.355, 7.64, 21.849], [2.647, 4.147, 18.384], [6.452, 9.555, 12.15], [3.244, 0.637, 18.132], [8.521, 0.193, 15.427], [1.027, 9.902, 15.168], [8.518, 4.164, 14.78], [1.643, 6.389, 14.916], [5.753, 7.772, 17.754], [3.172, 7.451, 15.383], [0.794, 6.412, 16.745], [10.494, 2.725, 19.023], [9.503, 7.61, 16.475], [2.626, 6.715, 12.836], [0.44, 0.418, 11.974], [4.783, 2.038, 16.14], [10.379, 3.827, 15.435], [1.778, 1.886, 11.703], [1.846, 2.229, 16.372], [7.781, 4.024, 18.188], [4.83, 0.971, 12.91], [8.084, 9.207, 16.341], [4.604, 4.089, 15.609], [1.175, 7.643, 19.622], [3.646, 0.368, 16.048]]}, "structure_after_r2SCAN": {"cell_angstrom": [10.5, 10.5, 29.0], "elements": "O O O O Si Si O Si Si Si Si O O Si O O O O Si O O O Si O O O Si Si O Si Si Si Si O O O O Si O O O Si O Si O O O O Si O O O O O O Si Si O Si O O O O O Si O O O O Si O O Hf O O O O O O O O O O O O O O Hf O Hf O Hf O O Hf O O O O O Hf Hf O Hf O O O O O Hf O Hf Hf Hf O Hf O Hf O Hf O O O O O O Hf Hf Hf O Hf O O O Hf Hf Hf O O O O Hf Hf O O O O Ge Ge Sn Sn O O O O Sn O O O O Sn O O O O Sn O Sn", "tags": "111001101011111101001001001001000101011101111011100000110100111010100101112111121122211222112212121121212222222112221212121211122212112121121112111111111111111111111111", "positions_angstrom": [[1.152, 3.538, 10.786], [2.536, 4.18, 15.2], [6.837, 3.757, 15.652], [1.158, 9.436, 7.212], [10.282, 9.322, 8.019], [6.784, 6.235, 12.348], [2.496, -0.164, 14.162], [3.871, 9.848, 6.527], [1.399, 2.875, 14.972], [7.702, 5.45, 6.478], [3.486, 0.39, 9.332], [4.162, 6.949, 10.731], [0.962, 6.114, 10.573], [7.745, 9.006, 12.405], [4.108, 8.701, 12.746], [1.554, 2.388, 13.488], [6.388, 6.367, 6.279], [10.247, 0.188, 15.113], [8.786, 3.986, 8.871], [4.925, 8.612, 6.357], [10.247, 4.607, 8.891], [4.45, 1.598, 8.848], [5.206, 7.167, 7.04], [7.728, 7.432, 12.873], [5.641, 7.363, 8.605], [8.546, 9.056, 5.439], [4.063, 7.158, 12.324], [4.771, 2.083, 7.335], [7.656, 3.997, 5.744], [1.097, 4.722, 9.727], [1.164, 9.407, 5.601], [3.706, 4.853, 7.935], [9.131, 0.048, 5.842], [4.838, 4.938, 9.128], [3.899, 6.18, 6.999], [8.306, 3.623, 10.382], [9.299, 10.493, 7.471], [7.713, 3.386, 11.864], [4.83, 3.39, 13.59], [5.301, 6.352, 13.01], [9.624, 7.906, 7.558], [0.01, 9.484, 11.165], [2.058, 0.918, 9.789], [4.915, 2.275, 12.432], [4.198, 10.152, 10.584], [0.422, 7.996, 5.193], [8.695, 2.755, 13.004], [6.634, 6.152, 10.743], [5.335, 6.334, 9.785], [3.931, 3.467, 7.103], [6.352, 2.299, 7.203], [4.395, 0.877, 6.292], [0.125, 0.099, 5.135], [2.744, 9.601, 5.342], [5.154, 5.767, 15.982], [4.445, 7.325, 16.305], [9.46, 7.758, 5.922], [0.772, 8.259, 11.969], [7.792, 2.586, 6.549], [8.871, 6.288, 5.702], [7.497, 4.824, 12.752], [6.322, 2.613, 11.666], [7.844, 10.013, 13.644], [8.246, 1.367, 5.56], [4.905, 9.892, 11.975], [8.867, 2.793, 7.76], [3.406, 7.192, 17.748], [2.251, 5.004, 8.634], [7.91, 5.144, 8.084], [1.06, 6.676, 12.043], [3.472, 9.816, 8.115], [0.146, 9.349, 9.575], [1.943, 1.818, 18.247], [8.462, 5.7, 15.662], [1.634, 8.959, 23.621], [5.925, 8.89, 19.674], [0.361, 5.799, 13.255], [8.325, 0.317, 18.001], [8.286, 6.914, 17.912], [6.877, 5.461, 23.624], [3.347, 8.942, 19.875], [5.271, 3.687, 17.431], [1.949, 7.208, 21.805], [9.692, 8.964, 23.572], [9.688, 5.468, 23.579], [8.932, 9.234, 11.386], [1.039, 0.028, 19.068], [5.729, 0.211, 23.193], [4.479, 3.718, 21.611], [8.321, 5.464, 22.102], [5.93, -0.003, 17.714], [4.758, 7.197, 19.453], [4.479, 0.211, 21.606], [7.205, 3.713, 21.808], [6.813, 5.366, 17.261], [7.204, 0.212, 21.808], [3.308, 5.533, 19.926], [4.435, 5.471, 23.57], [8.47, 5.52, 20.071], [1.963, 9.379, 16.406], [5.733, 3.712, 23.196], [4.746, 0.176, 19.424], [7.203, 7.213, 21.811], [4.504, 3.708, 19.379], [1.952, 0.211, 21.804], [9.731, 0.212, 21.618], [9.691, 1.962, 23.573], [6.878, 8.963, 23.624], [1.95, 3.715, 21.799], [3.067, 8.96, 22.088], [4.436, 8.964, 23.561], [9.599, 0.429, 19.46], [1.869, 8.893, 18.334], [0.486, 0.21, 23.199], [9.73, 3.715, 21.619], [5.729, 7.212, 23.197], [0.339, 7.982, 14.74], [0.487, 3.711, 23.2], [4.808, 8.876, 15.855], [0.484, 7.21, 23.203], [10.331, 8.398, 17.806], [1.633, 5.457, 23.622], [8.68, 8.94, 19.857], [1.634, 1.964, 23.616], [5.76, 5.416, 19.193], [3.226, 1.908, 19.922], [6.646, 1.929, 17.253], [3.07, 5.462, 22.091], [8.319, 8.963, 22.1], [4.436, 1.963, 23.56], [9.217, 3.719, 19.438], [6.878, 1.962, 23.62], [8.447, 1.947, 20.088], [7.834, 1.396, 15.681], [8.321, 1.962, 22.099], [9.717, 7.067, 19.476], [3.068, 1.964, 22.086], [5.699, 2.007, 19.266], [3.645, 2.388, 11.502], [9.732, 7.209, 21.618], [0.118, 5.098, 18.908], [1.901, 5.597, 18.312], [7.305, 9.013, 18.093], [4.478, 7.211, 21.608], [2.737, 3.737, 18.187], [6.367, 9.295, 11.63], [3.352, 0.233, 17.89], [8.523, -0.105, 15.176], [1.083, 9.598, 14.877], [8.602, 3.861, 14.664], [1.704, 6.056, 14.723], [5.833, 7.41, 17.526], [3.246, 7.104, 15.18], [0.858, 6.103, 16.551], [10.585, 2.295, 18.78], [9.587, 7.304, 16.251], [2.604, 6.518, 12.712], [0.463, 0.344, 11.885], [4.851, 1.694, 15.944], [10.449, 3.546, 15.333], [1.742, 1.842, 11.54], [1.898, 1.87, 16.191], [7.854, 3.652, 17.983], [5.007, 0.701, 12.941], [8.183, 8.879, 16.091], [4.663, 3.759, 15.455], [1.264, 7.244, 19.374], [3.718, 0.021, 15.79]]}, "run_times": ["melt and quench of 2 cells with the learned potential PET-MAD, 64 runs (168 atoms): 3,478 to 8,667 s each on 4 vCPUs (AMD EPYC).", "r²SCAN relaxation, 128 runs (168 atoms): 98 to 833 s each on 16 vCPUs (AMD EPYC, Intel Xeon).", "HSE06 single point, 4 runs (168 atoms): 520 to 907 s each on 16 vCPUs (AMD EPYC, Intel Xeon)."]}